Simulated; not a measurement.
{"formula": "MgInCrO4", "space_group": "P4_122", "property": "electronic permittivity and Born charges", "method": {"name": "HSE06 perturbation theory, with the ions held, on the structure from r²SCAN+U (U = 1 eV on Cr), in its magnetic order", "program": "dft", "known_error": "In our tests of HSE06 on 15 magnetic insulators, beside four in which it gave no value or didn't finish, the electronic permittivity was typically 6% from the measured one, and no crystal's mean error was much over 10%, except in two compounds of Eu, whose values were 20 and 51% too high."}, "notes": ["The indices and the reflectance, at normal incidence, hold well below the gap and above the vibrations, and the polarisability is by Clausius and Mossotti's relation. A single permittivity is a mean over directions, and the single index and the reflectance follow from the mean electronic permittivity. The principal indices are listed lowest first, and the birefringence is their spread.", "Tensors have x along a and y in the plane of a and b, and a Born tensor is that of the atom at its site's listed position, with a row for each direction of the field. An element's sites are numbered in the structure's order.", "The structure's stability wasn't tested in HSE06.", "The remaining notes are on the crystal's structure and ground state.", "In our tests on oxides, the gap in r²SCAN with a U missed measured ones by 0.5 eV on average, and was about as often too wide as too narrow.", "r²SCAN+U can choose the wrong magnetic order, or give one to a crystal that really has none."], "values": {"electronic_permittivity": 3.98, "refractive_index": 1.99, "principal_refractive_indices": [1.99, 1.996, 1.996], "birefringence": 0.006, "reflectance_below_the_gap": 0.11, "electronic_polarisability_Å3_per_formula_unit": 9.42, "electronic_permittivity_tensor": [[3.98, 0, 0], [0, 3.98, 0], [0, 0, 3.96]], "born_charges_e": [{"site": "Mg", "mean": 2.09, "tensor": [[2.33, 0, -0.1], [0, 1.85, 0], [-0.1, 0, 2.09]]}, {"site": "In", "mean": 3.16, "tensor": [[3.18, -0.04, 0.18], [-0.04, 3.18, -0.18], [-0.12, 0.12, 3.14]]}, {"site": "Cr", "mean": 3.09, "tensor": [[3.03, 0, 0.37], [0, 3.15, 0], [0.31, 0, 3.09]]}, {"site": "O1", "mean": -2.07, "tensor": [[-2.51, -0.46, -0.29], [-0.43, -1.99, -0.01], [-0.25, 0, -1.73]]}, {"site": "O2", "mean": -2.1, "tensor": [[-1.78, 0.4, -0.05], [0.41, -2.08, -0.16], [-0.06, -0.22, -2.43]]}]}, "structure": {"cell": {"a": 6.083, "c": 8.568}, "sites": [["Mg", "4a", 0, 0.2488, 0], ["In", "4c", 0.2505, 0.2505, 0.375], ["Cr", "4b", 0.5, 0.2495, 0], ["O", "8d", 0.0292, 0.259, 0.7579], ["O", "8d", 0.2583, 0.4753, 0.983]], "relaxed_in": "r²SCAN+U (U = 1 eV on Cr)", "starting_structure": "a calculated one from the Open Quantum Materials Database"}, "ground_state": {"method": "r²SCAN+U", "program": "dft", "energy_above_hull_meV_per_atom": 24, "magnetic_order": "antiferromagnetic"}, "run_times": {"this_property": ["HSE06 single point (56 atoms, 8 k-points, spin-polarised): 1.9 min on 16 vCPUs (Intel Xeon).", "HSE06 DFPT permittivity and Born charges with their ground state (56 atoms, 8 k-points, further k-points of its own for the field's response, spin-polarised): 13 min on 32 vCPUs (AMD EPYC).", "Together these used 7.3 vCPU-hours."]}}